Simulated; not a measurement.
{"formula": "RbPtPb", "space_group": "C2/m", "property": "electric field gradients and quadrupole couplings", "method": {"name": "r²SCAN", "program": "dft", "known_error": "These runs use's own PAW data, which differ from the ground state's."}, "notes": ["The gradients are for atoms at rest. Vzz is the tensor's principal value of largest size. A coupling is the size of eQVzz/h, for the isotope's tabulated quadrupole moment Q (Stone, IAEA, INDC(NDS)-0833, 2021).", "Spin–orbit coupling is left out, which can move the gradients at and beside Pt and Pb. In our tests it moved some heavy elements' by next to nothing, and Bi's in Bi₂Se₃ by over half.", "We haven't compared a gradient at Pt and Pb with measurement, so the known error doesn't cover it."], "caution": "Some of these results are doubtful; see the notes after them.", "structure": {"cell": {"a": 12.888, "b": 4.575, "c": 6.637, "beta": 98.51}, "sites": [["Rb", "4i", 0.129, 0, 0.3598], ["Pt", "4i", 0.2065, 0, 0.9102], ["Pb", "4i", 0.4069, 0, 0.1497]], "relaxed_in": "r²SCAN", "starting_structure": "a calculated one from the Alexandria database"}, "values": {"sites": {"Rb": {"Vzz_1e21_V_per_m2": -5.78, "asymmetry": 0.0, "isotope": "87Rb", "quadrupole_coupling_size_MHz": 18.7, "highest_NQR_line_MHz": 9.34}, "Pt": {"Vzz_1e21_V_per_m2": 15.7, "asymmetry": 0.54, "Vzz_axis": "at 78° to its shortest bond (to Pb)"}, "Pb": {"Vzz_1e21_V_per_m2": 36.9, "asymmetry": 0.62}}}, "ground_state": {"method": "r²SCAN", "program": "dft", "energy_above_hull_meV_per_atom": 26, "magnetic_order": "none"}, "notes_on_the_results": {"notes": ["At Pt, a coarser mesh of k-points changes the gradient by 7%.", "By Löwdin's projections in the DFT code, Pt's d orbitals hold 9.19 electrons, and dxy + dx²−y² − (dxz + dyz)/2 − dz² is −0.29, with z along the axis of Vzz. These counts move charge from anions to cations, so they compare only between sites with like neighbours, and to about 0.03 electron. A positive imbalance makes Vzz more positive, but uneven p orbitals, which aren't counted, often outweigh it.", "The gradient at Pt is what is left of large parts that cancel.", "At Rb and Pb, a coarser mesh of k-points may change the gradient by up to a quarter, or by 0.04 × 10²¹ V/m² where it is small.", "The remaining notes are on the crystal's structure and ground state.", "The crystal lies 26 meV per atom above another structure of this formula, one built by analogy with a form of RbInPb, in space group P2_1/m."]}, "run_times": {"this_property": ["r²SCAN single point with electric field gradients (6 atoms, 2,352 k-points): 55 s on 16 vCPUs (Intel Xeon).", "r²SCAN single point with electric field gradients on a coarser k-mesh as a check (6 atoms, 1,050 k-points): 72 s on 4 vCPUs (Intel Xeon).", "r²SCAN single point (6 atoms, 512 k-points): 52 s on 4 vCPUs (Intel Xeon).", "Together these used 23 vCPU-minutes."]}}